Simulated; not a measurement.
{"formula": "HfTiO4", "space_group": "P-1", "property": "point defect", "of": {"defect": "Hf on Ti's site"}, "method": {"name": "r²SCAN supercell at one k-point, searched from several starting structures in PBEsol, relaxed in VASP, given its energies by single points in our DFT code, corrected for its size, and set against HSE06's band edges, with VASP's changes of energy in a larger supercell of 192 atoms", "program": "VASP 6.6.1 for the supercells' structures, with our DFT code for their energies, our DFT code for the band edges and the permittivity, and pydefect 0.10.1 for the correction", "known_error": "This sort of defect wasn't checked systematically, but donors' levels deeper than 0.1 eV were 0.4 eV from measured ones on average, and anion vacancies' 0.6 eV; formation energies were 0.5 eV off for Schottky and Frenkel pairs, nearly all in halides, and a like calculation of neutral oxygen vacancies was 0.8 eV off; those tests had no larger supercell. All those tests but the oxygen vacancies' had VASP's energies for the supercells, and not our DFT code's. The cells weren't relaxed again in our DFT code, which would usually change the energies only slightly."}, "notes": ["Charges from +2 to −2 were calculated, in a supercell of 96 atoms whose images lie 10.7 Å apart. There, at one mean-value k-point, away from Γ, VASP relaxed 37 defect structures with PBEsol, and then, with r²SCAN, the best at each charge that the defect held. A relaxation stops, often at its first step in the second functional, once it is predicted to gain under 4 meV more in the first or 8 meV in the second, and that gain is counted. One that runs out of steps may have up to 50 meV left. The size correction (after Kumagai and Oba) uses a static permittivity of 18 to 30 by axis.", "Where Hf has a partly filled d or f shell, its levels are less sure, since r²SCAN misplaces such a shell.", "O₂ is taken as no richer than at 1000 K and 1 bar, and all else is at 0 K.", "An electron that might trap itself beside it wasn't sought. This Hf has no valence electron left to give once the defect's charge is 0, so at +2 the further holes are on the host's atoms. Only the nearest neighbours are listed, so longer bonds may be left out. In such a compound of Ti, HSE06's gap may be too wide as well as too narrow, and the levels' depths err with it. The edges' error also passes into the formation energies of charged states, and of those with a shallow or localised carrier.", "The remaining notes are on the crystal's structure and ground state.", "In a wide-gap oxide of Ti, V, Nb, Ta, Mo or W, the gap in r²SCAN is typically 0 to 15% below the measured edge of absorption, by our tests."], "caution": "Some of these results are doubtful; see the notes after them.", "structure": {"cell": {"a": 4.88, "b": 5.021, "c": 5.354, "alpha": 94.65, "beta": 92.22, "gamma": 94.22}, "sites": [["Hf", "2i", 0.0248, 0.2801, 0.2184], ["Ti", "2i", 0.473, 0.2427, 0.6911], ["O", "2i", 0.218, 0.0831, 0.8826], ["O", "2i", 0.2474, 0.5915, 0.0779], ["O", "2i", 0.2557, 0.524, 0.5628], ["O", "2i", 0.291, 0.0434, 0.3849]], "relaxed_in": "r²SCAN", "starting_structure": "an ordered model of a disordered alloy, made by putting other elements into a structure from the Materials Project or the Crystallography Open Database and relaxing it with the learned potential PET-OMat"}, "values": {"host_band_gap_eV": 4.92, "stable_charges": [0], "further_charges_may_be_stable": true, "transition_levels": [], "formation_energy_with_fermi_level_at_valence_band_top_eV": {"0": 0.37}, "formation_energy_with_fermi_level_in_mid_gap_eV": 0.37, "growth_for_these_energies": {"favours_the_defect": "most", "chemical_potentials_from_elements_at_0_K_eV": {"Hf": -9.21, "Ti": -7.78}, "in_equilibrium_with": ["the phases into which the crystal would decompose, in its place", "solid HfO₂ from the Materials Project", "solid TiO₂ from the Materials Project"]}}, "ground_state": {"method": "r²SCAN", "program": "our DFT code", "energy_above_hull_meV_per_atom": 16, "magnetic_order": "none"}, "notes_on_the_results": {"notes": ["Aligned by the mean electrostatic potential, HSE06's valence-band top lies 0.67 eV below r²SCAN's, and its conduction-band bottom 0.63 eV above r²SCAN's, whose gap is 3.61 eV with the supercell's settings. These values leave out spin–orbit coupling, which hardly changes the ground state's gap. Unless it is said below, a deep level stays put while those edges move, so its depth changes by that edge's shift.", "The formation energies and levels are from single points in our DFT code with r²SCAN, at the same k-point, on the structures that VASP relaxed: the perfect cell's and the defect's at charges of +2 and 0, and also as the trapped hole distorts it. The elements' energies are our DFT code's too, as the chemical potentials are. The structures, the spins, the orbitals that decide which states count, the changes in the larger supercell and the relaxation that follows a capture are VASP's. So are r²SCAN's own gap and band edges above, and the energy by which the perfect crystal traps a carrier, which therefore compares only roughly with the energies here.", "With r²SCAN, VASP also relaxed the states that are stable or nearly so in a larger supercell, of 192 atoms whose images lie 13.5 Å apart, and corrected them likewise. That changed their energies by −0.04 eV at +2, 0.00 eV at +1 with the hole trapped and −0.01 eV at 0. The results include those changes, while the structures, the relaxation that follows a capture and any other state's energy are the first cell's. Counting from the valence-band top, the first cell alone gave (+2/+1) at 0.38 eV; (+1/0) at 0.51 eV. Not all of that is settled.", "At a charge of 0, it has 6 O at 1.97 to 2.26 Å, where Ti had 6 O at 1.82 to 2.27 Å. At a charge of +2, it has 6 O at 1.92 to 2.31 Å, where Ti had 5 O at 1.82 to 1.99 Å, and lies 0.4 Å off the site, and one O atom has moved 0.9 Å off its site, and two O have formed a bond of 1.49 Å. At a charge of +1 the defect has the localised hole. 69% of its orbital is on one O. The O's bond to Ti, of 1.83 Å, lengthens by 0.23 Å, and its 2 bonds to Hf, of 2.11 to 2.25 Å, lengthen by 0.08 Å.", "These energies put the crystal 16 meV per atom above its competing phases of other formulas, which is within the functional's error, so it is taken as level with them, which narrows the chemical potentials' range or fixes them.", "The following capture's numbers are only for information, and aren't settled, since the energy of one of its two charges isn't. At a charge of +1 the defect can capture an electron from the conduction-band bottom, which frees 4.42 eV. The atoms then move, by 2.6 amu^½ Å in mass-weighted distance, and give 1.13 eV to phonons, so the emission peaks at 3.29 eV. Of that relaxation, 0.26 eV is the correction for the cell's size, mostly for the ions' polarisation beyond it. The motion and its forces are only those within the cell. By the forces that set off that motion, the phonons' mean energy is 53 meV, and so the Huang–Rhys factor is 21. That makes the band 0.58 eV wide at half its height in the cold, and 0.66 eV at 300 K. The two states' parabolas cross 2.4 eV up, which is the classical barrier to capture without light. Any error in HSE06's gap passes into these energies.", "A hole traps itself beside it by 0.51 eV, and in the perfect crystal by 0.48 eV, both by VASP, so the defect hardly binds it, and the energy and levels at a charge of +1 aren't counted. Whether a charge more positive than 0 is stable isn't known, since that turns on an energy that this method can't give.", "These numbers aren't settled, and are only for information. With the Fermi level at the valence-band top, the formation energy came out at −0.54 eV at a charge of +2 and −0.12 eV at +1. A localised carrier's energy is from an orbital of the distorted cell without it, and moves with its band edge from r²SCAN to HSE06. Counted from the valence-band top, the runs put the level (+2/+1) at 0.42 eV and the level (+1/0) at 0.49 eV."]}, "run_times": {"this_property": ["Our DFT code, r²SCAN single point, 5 runs: from 9 s (12 atoms, 80 k-points) to 65 s (96 atoms, 1 k-point) on 4 vCPUs (Intel Xeon), summing to 3.5 min.", "Our DFT code, HSE06 single point with band energies (12 atoms, 48 k-points, bands at 8 k-points): 93 s on 16 vCPUs (AMD EPYC).", "Our DFT code, r²SCAN single point with band energies, 2 runs (12 atoms, 160 k-points): 17 s (bands at 4 k-points) and 17 s (bands at 18 k-points) on 4 vCPUs (Intel Xeon).", "Our DFT code, r²SCAN DFPT Γ-point phonons, permittivity and Born charges with their ground state (12 atoms, 80 k-points, further k-points of its own for the field's response): 1.7 min on 4 vCPUs (Intel Xeon Platinum 8488C).", "pydefect, finite-size charge corrections, 44 runs: 2 to 4 s each on 4 vCPUs, summing to 1.7 min.", "Its runs, timed or not, include those on the perfect crystal, and any on an element, but not those behind its hull of competing phases."]}}